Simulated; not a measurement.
{"formula": "CaMg2In4", "space_group": "I4/mmm", "property": "electric field gradients and quadrupole couplings", "method": {"name": "r²SCAN", "program": "dft", "known_error": "In our tests on 74 crystals, 83 quadrupole couplings of various elements lay typically 10% from the measured ones, and within 25% four times in five, though small ones can be far off."}, "notes": ["The gradients are for atoms at rest. Vzz is the tensor's principal value of largest size. A coupling is the size of eQVzz/h, for the isotope's tabulated quadrupole moment Q (Stone, IAEA, INDC(NDS)-0833, 2021).", "Spin–orbit coupling is left out, which can move the gradients at and beside In. In our tests it moved some heavy elements' by next to nothing, and Bi's in Bi₂Se₃ by over half."], "caution": "Some of these results are doubtful; see the notes after them.", "values": {"sites": {"Ca": {"Vzz_1e21_V_per_m2": 1.62, "asymmetry": 0.0, "isotope": "43Ca", "quadrupole_coupling_size_MHz": 1.6, "highest_NQR_line_MHz": 0.343}, "Mg": {"Vzz_1e21_V_per_m2": -0.74, "asymmetry": 0.0, "isotope": "25Mg", "quadrupole_coupling_size_MHz": 3.56, "highest_NQR_line_MHz": 1.07}, "In": {"Vzz_1e21_V_per_m2": 3.95, "asymmetry": 0.23, "Vzz_axis": "along c", "isotope": "115In", "quadrupole_coupling_size_MHz": 73.7, "highest_NQR_line_MHz": 12.2}}}, "structure": {"cell": {"a": 7.687, "c": 5.903}, "sites": [["Ca", "2a", 0, 0, 0], ["Mg", "4d", 0, 0.5, 0.25], ["In", "8h", 0.3011, 0.3011, 0]], "relaxed_in": "r²SCAN", "starting_structure": "a calculated one from the Alexandria database"}, "ground_state": {"method": "r²SCAN", "program": "dft", "energy_above_hull_meV_per_atom": 65, "magnetic_order": "none"}, "notes_on_the_results": {"notes": ["By Löwdin's projections, In's p orbital along the axis of Vzz holds 0.77 electrons, and the two across it 0.87 each on average. These counts move charge from anions to cations, so they compare only between sites with like neighbours, and to about 0.03 electron. In our tests an imbalance of under 0.2 electron followed the gradient poorly.", "At Ca and Mg, a coarser mesh of k-points may change the gradient by up to a quarter, or by 0.04 × 10²¹ V/m² where it is small."]}, "run_times": {"this_property": ["r²SCAN single point with electric field gradients (7 atoms, 14×14×14 k-mesh): 12 s on 16 vCPUs (AMD EPYC).", "r²SCAN single point with electric field gradients (7 atoms, 11×11×11 k-mesh): 22 s on 4 vCPUs (AMD EPYC).", "r²SCAN single point (7 atoms, 500 k-points): 12 s on 4 vCPUs (AMD EPYC).", "Together these used 5.5 vCPU-minutes."]}}